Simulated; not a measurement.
{"formula": "Mg3FeCr8O16", "space_group": "P1", "property": "band gap and magnetic moments under pressure", "method": {"name": "r²SCAN+U (U = 2.5 eV on Fe and 1 eV on Cr), from cells of slightly less and more volume with the shape and atoms relaxed, at 0 K", "program": "dft", "known_error": "In our tests of r²SCAN on nine mostly stiff crystals without moments, the gap's dE/d ln V was on average 1.0 eV from the measured one and its dE/dP 7 meV per GPa, though a soft crystal's error per GPa can be many times that, and those tests say nothing of a magnet's slopes."}, "notes": ["The remaining notes are on the crystal's structure and ground state.", "In our tests on oxides, the gap in r²SCAN with a U missed measured ones by 0.5 eV on average, and was about as often too wide as too narrow.", "r²SCAN+U can choose the wrong magnetic order, or give one to a crystal that really has none.", "With a U, an order of the d orbitals can distort a crystal far more than it really does."], "caution": "Some of these results are doubtful; see the notes after them.", "values": {"gap_slope_with_pressure_meV_per_GPa": 1.1, "gap_slope_with_log_volume_eV": -0.21, "least_direct_gap_slope_with_log_volume_eV": null, "log_moment_slope_with_log_volume": 0.2, "hydrostatic_bulk_modulus_GPa": 188}, "structure": {"cell": {"a": 5.885, "b": 5.918, "c": 10.215, "alpha": 89.81, "beta": 73.47, "gamma": 60.21}, "sites": [["Mg", "1a", 0, 0, 0], ["Mg", "1a", 0.0024, 0.5003, 0.4988], ["Mg", "1a", 0.7539, 0.6265, 0.8742], ["Fe", "1a", 0.7487, 0.1226, 0.3752], ["Cr", "1a", 0.3737, 0.813, 0.4382], ["Cr", "1a", 0.3752, 0.0623, 0.1853], ["Cr", "1a", 0.3764, 0.064, 0.6884], ["Cr", "1a", 0.3774, 0.3136, 0.9369], ["Cr", "1a", 0.3781, 0.5625, 0.1864], ["Cr", "1a", 0.3776, 0.5656, 0.6881], ["Cr", "1a", 0.8772, 0.0652, 0.6871], ["Cr", "1a", 0.8783, 0.5601, 0.1864], ["O", "1a", 0.1336, 0.7074, 0.5699], ["O", "1a", 0.135, 0.2067, 0.0661], ["O", "1a", 0.1381, 0.6585, 0.0662], ["O", "1a", 0.1387, 0.931, 0.7961], ["O", "1a", 0.1401, 0.1597, 0.5666], ["O", "1a", 0.1414, 0.4289, 0.2947], ["O", "1a", 0.161, 0.4213, 0.8055], ["O", "1a", 0.1619, 0.9182, 0.3049], ["O", "1a", 0.5929, 0.206, 0.069], ["O", "1a", 0.5937, 0.7086, 0.5683], ["O", "1a", 0.6096, 0.2005, 0.5815], ["O", "1a", 0.6128, 0.4695, 0.308], ["O", "1a", 0.6154, 0.6951, 0.0777], ["O", "1a", 0.6154, 0.9138, 0.304], ["O", "1a", 0.6166, 0.9683, 0.8082], ["O", "1a", 0.6195, 0.4201, 0.8071]], "relaxed_in": "r²SCAN+U (U = 2.5 eV on Fe and 1 eV on Cr)", "starting_structure": "a calculated one from the Materials Project"}, "ground_state": {"method": "r²SCAN+U", "program": "dft", "energy_above_hull_meV_per_atom": 0, "band_gap_eV": 2.47, "magnetic_order": "antiferromagnetic"}, "notes_on_the_results": {"notes": ["With 2% less and more volume (steps of 0.02 in ln V), and the shape and atoms relaxed, in the same magnetic order, the pressure changes by +3.92 and −3.61 GPa, which is a bulk modulus of 188 GPa. Each 1% of volume changes a by 0.36%, b by 0.32% and c by 0.34%, and the angles too.", "The r²SCAN+U gap changes by +5 meV when squeezed and by −4 meV when stretched, so dE/d ln V is −0.21 eV and dE/dP is 1.1 meV per GPa.", "The least direct gap is given no slope, since the cell folds the bands of a smaller one.", "The integral of the spin density's size, which is 1.01 μB per atom, changes by −0.41% when squeezed and by +0.41% when stretched, so d ln m/d ln V is 0.20.", "A slope of under 1 eV in the volume is within the method's error, so even its sign is unsure.", "The remaining notes are on the crystal's structure and ground state.", "The crystal's relaxation began in space group R3m with 28 atoms in the primitive cell, and didn't keep that symmetry."]}, "run_times": {"this_property": ["r²SCAN+U relaxation in a fixed cell, 9 runs (56 atoms, 84 k-points, spin-polarised): from 2.0 min (2 steps) to 21 min (5 steps) on 16 vCPUs, summing to 75 min.", "r²SCAN+U single point with band energies, 3 runs (56 atoms, 84 k-points, bands at 51 k-points, spin-polarised): 2.4 to 6.0 min each on 16 vCPUs, summing to 11 min.", "Together these used 23 vCPU-hours."]}}